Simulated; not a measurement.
{"formula": "La2RuB10", "space_group": "Pbam", "property": "electric field gradients and quadrupole couplings", "method": {"name": "r²SCAN", "program": "dft", "known_error": "In our tests on 74 crystals, 83 quadrupole couplings of various elements lay typically 10% from the measured ones, and within 25% four times in five, though small ones can be far off."}, "notes": ["The gradients are for atoms at rest. Vzz is the tensor's principal value of largest size. A coupling is the size of eQVzz/h, for the isotope's tabulated quadrupole moment Q (Stone, IAEA, INDC(NDS)-0833, 2021). A site's number counts its element's sites in the structure's order."], "caution": "Some of these results are doubtful; see the notes after them.", "structure": {"cell": {"a": 5.795, "b": 11.536, "c": 4.244}, "sites": [["La", "4g", 0.2203, 0.3688, 0], ["Ru", "2b", 0, 0, 0.5], ["B", "4h", 0.059, 0.192, 0.5], ["B", "4h", 0.1207, 0.5428, 0.5], ["B", "4h", 0.1358, 0.697, 0.5], ["B", "8i", 0.2208, 0.1178, 0.2027]], "relaxed_in": "r²SCAN", "starting_structure": "a calculated one from the Alexandria database"}, "values": {"sites": {"La": {"Vzz_1e21_V_per_m2": 7.58, "asymmetry": 0.21, "isotope": "139La", "quadrupole_coupling_size_MHz": 37.8, "highest_NQR_line_MHz": 8.05}, "Ru": {"Vzz_1e21_V_per_m2": -4.37, "asymmetry": 0.32, "isotope": "101Ru", "quadrupole_coupling_size_MHz": 48.6, "highest_NQR_line_MHz": 14.3}, "B1": {"Vzz_1e21_V_per_m2": -0.98, "asymmetry": 0.43, "Vzz_axis": "towards a neighbouring B", "isotope": "11B", "quadrupole_coupling_size_MHz": 0.959, "highest_NQR_line_MHz": 0.494}, "B2": {"Vzz_1e21_V_per_m2": -1.02, "asymmetry": 0.19, "Vzz_axis": "towards a neighbouring B", "isotope": "11B", "quadrupole_coupling_size_MHz": 0.996, "highest_NQR_line_MHz": 0.501}, "B3": {"Vzz_1e21_V_per_m2": -1.01, "asymmetry": 0.28, "Vzz_axis": "towards a neighbouring B", "isotope": "11B", "quadrupole_coupling_size_MHz": 0.995, "highest_NQR_line_MHz": 0.504}, "B4": {"Vzz_1e21_V_per_m2": -0.9, "asymmetry": 0.27, "Vzz_axis": "towards a neighbouring B", "isotope": "11B", "quadrupole_coupling_size_MHz": 0.884, "highest_NQR_line_MHz": 0.448}}}, "ground_state": {"method": "r²SCAN", "program": "dft", "energy_above_hull_meV_per_atom": 0, "magnetic_order": "none"}, "notes_on_the_results": {"notes": ["By Löwdin's projections, B1's p orbital along the axis of Vzz holds 0.91 electrons, and the two across it 0.81 each on average; B2's p orbital along the axis of Vzz holds 0.90 electrons, and the two across it 0.80 each on average; B3's p orbital along the axis of Vzz holds 0.91 electrons, and the two across it 0.78 each on average. These counts move charge from anions to cations, so they compare only between sites with like neighbours, and to about 0.03 electron. In our tests an imbalance of under 0.2 electron followed the gradient poorly.", "At La and Ru, a coarser mesh of k-points may change the gradient by up to a quarter, or by 0.04 × 10²¹ V/m² where it is small."]}, "run_times": {"this_property": ["r²SCAN single point with electric field gradients, 2 runs (26 atoms): 7 s (180 k-points) and 13 s (378 k-points) on 16 vCPUs (AMD EPYC).", "r²SCAN single point (26 atoms, 288 k-points): 19 s on 16 vCPUs (AMD EPYC).", "Together these used 10 vCPU-minutes."]}}